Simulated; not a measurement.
{"formula": "Li2O", "space_group": "Fm-3m", "property": "relaxed structure and ground state", "method": {"name": "revPBE+D3", "program": "dft", "in_general": "The crystal is relaxed with density functional theory in a plane-wave PAW code, using revPBE+D3, with spin. That is revPBE, a GGA functional, with the D3(BJ) correction for dispersion forces. DFT starts from a learned potential's guess (PET-MAD or PET-OMat) where that lies near the starting structure, and from the starting structure too where the guess goes far. A few collinear magnetic orders are tried wherever a moment survives, and the relaxation keeps the starting symmetry unless such an order lowers it. All this is at 0 K, for perfectly ordered crystals, without zero-point energy, spin–orbit coupling or a Hubbard U."}, "structure": {"cell": {"a": 4.479}, "sites": [["Li", "8c", 0.25, 0.25, 0.25], ["O", "4a", 0, 0, 0]], "relaxed_in": "revPBE+D3", "starting_structure": "a measured one from the Crystallography Open Database", "before_relaxation": {"space_group": "Fm-3m", "cell": {"a": 4.614}, "sites": [["Li", "8c", 0.25, 0.25, 0.25], ["O", "4a", 0, 0, 0]]}}, "values": {"volume_Å3_per_atom": 7.49, "density_g_per_cm3": 2.21, "formation_energy_eV_per_atom": -2.018, "band_gap_eV": 5.28, "least_direct_gap_eV": 6.04, "magnetic_order": "none"}, "measured": ["Measured at an unlisted temperature: a = 4.614 Å (David et al., Journal of the American Chemical Society, 2007; COD 4121514). The relaxed volume is 8.5% smaller."], "notes_on_the_results": {"notes": ["Relaxed Li₂O: space group Fm-3m, 3 atoms in the primitive cell, 7.49 Å³ per atom, 2.21 g/cm³", "Neighbours: Li has 4 O at 1.94 Å [LiO₄ tetrahedron]. O has 8 Li at 1.94 Å [OLi₈ cube]. The shortest Li–Li distance is 2.24 Å.", "Formation energy: −2.018 eV per atom, from bcc Li (space group Im-3m) and O₂ molecules.", "Magnetism: no moments survive from a start with parallel spins.", "Band gap (revPBE+D3): 5.28 eV, indirect, from Γ to X. The least direct gap is 6.04 eV, at Γ."]}, "run_times": {"this_calculation": ["revPBE+D3 single point, 2 runs (3 atoms): 2 s (7×7×7 k-mesh, spin-polarised) and 2 s (12×12×12 k-mesh) on 4 vCPUs (Intel Xeon).", "revPBE+D3 relaxation (3 atoms, 7×7×7 k-mesh, 5 steps): 4 s on 4 vCPUs (Intel Xeon).", "revPBE+D3 single point with band energies, 3 runs (3 atoms, 7×7×7 k-mesh): from 1 s (bands at 18 k-points) to 2 s (bands at 6 k-points) on 4 vCPUs (Intel Xeon), summing to 5 s.", "s-dftd3, D3 dispersion energies at several volumes (3 atoms): 1 s on 4 vCPUs (AMD EPYC).", "Together these used 56 vCPU-seconds."]}}